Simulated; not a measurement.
{"material": "amorphous SiO₂/largely crystalline HfO₂ with an oxide layer of 75% P and 25% Pa", "family": "dipole layers between amorphous silica and largely crystalline hafnia", "design": {"dopant": "P", "codopant": "Pa", "share": 25}, "added_cations_1e14_per_cm2": {"P": 5.44, "Pa": 1.81}, "method": "Learned potentials made this structure. NEP89 quenched the two films, and PET-MAD relaxed them, and then, with every mass set to 25 u, melted the middle of the stack at 5000 K, held it at 3200 K for 4.5 ps, cooled it to 1400 K in 9 ps and then to 100 K, and relaxed it. r²SCAN at 500 eV (PAW, Γ point, dipole correction) then relaxed it for up to 12 steps, towards 0.12 eV/Å. Atoms tagged 0 stayed where the potentials put them, and those tagged 2 moved as one body. The undoped stacks' and crystalline oxides' values were calculated beforehand in the DFT code, with the same PAW files. A threshold shift is the vacuum step of a blank, which is the same stack with a layer of HfO₂, less this stack's. In trials with P alone, no chain of bonds joined the silica to the hafnia in 3 of 16 cells. The shift of such a cell is that of two separate faces with the oxide between them, and not of a bonded gate stack.", "check_against_measurements": "This method missed its check: for six elements, differences between mean shifts were 0.32 V off, where 0.25 was allowed and predicting no change gives 0.44. That supports a large change's direction, and not its size. The other quantities are unchecked. No measured shift was compared for P. No measured shift was compared for Pa.", "limits": "There is no silicon channel, gate metal or fixed charge, and the layer was put at the interface by hand. The potentials have no explicit long-range electrostatics. PET-MAD's energies favour large dipoles more than r²SCAN's do, so it probably exaggerates differences between layers. The slab's free faces can set its gap. The melt's height is fixed by an assumed volume for each oxide, which the added thickness mostly repeats.", "note": "This is one small glass. Its step scatters from glass to glass by 0.6 to 1.2 V, depending on the layer, so only the mean of many is a prediction. A state's shares are as the DFT code divides it among the atoms, and another division would give other shares.", "zero_of_the_shifts": "The blank only adds HfO₂ to HfO₂, which should shift nothing, yet its vacuum step lies 0.26 ± 0.05 V from that of the stack with no layer, for an unknown cause. So the zero of these shifts is unsure by about that much, and those from the blank were mostly more negative than the measured ones.", "threshold_shift_of_all_cells_V": {"mean": -0.594, "standard_error": 0.094, "cells": 126, "mean_from_the_stack_with_no_layer": -0.326}, "r2SCAN": {"vacuum_step_hafnia_less_silica_eV": 0.322, "slab_gap_eV": 1.913, "highest_filled_state_shares": {"O": 0.95, "Si": 0.0, "Hf": 0.05, "P": 0.0, "Pa": 0.0}, "lowest_empty_state_shares": {"O": 0.1, "Si": 0.0, "Hf": 0.0, "P": 0.0, "Pa": 0.9}, "threshold_shift_V": -2.183, "largest_force_left_eV_per_angstrom": 0.097, "dopants": {"P": {"effective_coordination_number": 3.93, "oxygen_bond_angstrom": 1.535, "share_of_its_oxygens_on_Si": 0.0, "share_of_its_oxygens_on_Hf": 0.78}, "Pa": {"effective_coordination_number": 5.45, "oxygen_bond_angstrom": 2.179, "share_of_its_oxygens_on_Si": 0.09, "share_of_its_oxygens_on_Hf": 0.64}}, "Si_O_Si_bridges": 47, "oxygens_on_one_Si": 2, "O_O_bonds": 0}, "structure_from_the_learned_potentials": {"cell_angstrom": [10.5, 10.5, 30.0], "elements": "O O O O Si O Si O O O O O Si O O Si Si Si O Si Si O O O Si O Si O O Si O O O Si O O O O O Si Si O O Si O O O O O Si Si O O O O O O Si Si O Si O O O Si Si O O Si O O Si O Hf Hf O O O O O O O O O O O O Hf O O Hf Hf O O O Hf Hf O O Hf O Hf Hf O Hf Hf Hf Hf O O Hf O Hf O O O O O O O O O O Hf O O O O Hf Hf Hf Hf O O O O Hf O Hf O O Hf O O O P P O O O O P O P O P P O O O O Pa O O O O O O O O Pa O", "tags": "0100111100100001010001101111000100100000111011001000101111110001101011012121122222111221122212221112111211211122221211112111212221121222222121111111111111111111111111111111", "positions_angstrom": [[7.958, 3.794, 7.533], [6.07, 8.481, 9.947], [5.118, 6.359, 5.233], [9.864, 5.05, 5.982], [2.878, 9.752, 9.403], [0.81, 2.834, 9.698], [3.424, 4.608, 10.838], [6.754, 2.261, 11.749], [9.252, 0.925, 7.684], [0.346, 1.408, 5.551], [4.838, 4.123, 11.487], [6.62, 9.999, 7.547], [1.799, 3.466, 8.495], [5.679, 4.941, 7.322], [5.818, 0.955, 5.374], [0.247, 7.618, 11.834], [1.825, 1.175, 6.229], [5.995, 8.547, 11.59], [1.164, 7.209, 6.44], [4.845, 2.131, 5.925], [5.746, 4.946, 5.689], [6.476, 3.677, 9.588], [10.268, 4.723, 14.52], [1.703, 10.051, 6.234], [0.914, 1.328, 10.316], [4.577, 7.97, 12.203], [8.072, 6.361, 11.637], [9.585, 6.545, 12.316], [5.318, 7.782, 7.563], [0.31, 5.913, 7.014], [3.46, 8.271, 5.888], [2.312, 4.349, 12.006], [8.858, 8.914, 8.713], [5.643, 9.071, 8.496], [2.764, 8.872, 10.736], [2.117, 8.838, 8.313], [7.311, 4.863, 5.224], [4.976, 3.59, 5.173], [1.847, 2.175, 7.517], [2.095, 8.552, 6.715], [9.393, 7.486, 9.261], [10.407, 9.108, 12.285], [7.745, 0.564, 9.934], [9.296, 1.217, 6.055], [8.256, 6.66, 10.059], [3.11, 3.907, 9.388], [4.357, 10.012, 8.814], [9.771, 6.56, 8.039], [7.406, 4.877, 11.8], [6.4, 3.652, 8.006], [5.002, 7.804, 5.963], [8.697, 2.614, 5.479], [0.205, 7.596, 10.216], [8.28, 0.032, 5.505], [10.313, 0.25, 9.838], [6.306, 10.101, 11.927], [3.454, 6.224, 10.609], [8.963, 0.027, 8.992], [7.363, 0.767, 11.521], [1.765, 7.179, 12.38], [6.719, 10.214, 5.91], [3.318, 1.574, 5.651], [5.481, 2.404, 7.435], [0.729, 1.232, 11.939], [10.22, 0.17, 12.697], [8.514, 4.124, 6.037], [2.326, 0.707, 9.812], [6.064, 8.851, 5.285], [6.389, 3.736, 11.186], [7.11, 7.532, 12.208], [1.253, 4.799, 7.746], [3.168, 7.536, 11.511], [6.318, 2.424, 23.004], [4.085, 2.848, 17.652], [7.783, 2.422, 24.396], [2.056, 1.201, 20.861], [0.165, 3.901, 20.871], [1.065, 5.925, 23.007], [1.066, 9.429, 23.003], [1.068, 2.428, 23.013], [9.041, 9.438, 22.806], [3.829, 7.678, 24.762], [4.232, 6.28, 19.396], [1.887, 6.229, 17.683], [5.007, 1.983, 16.154], [6.635, 4.17, 24.826], [3.792, 9.439, 22.807], [8.777, 9.386, 20.785], [9.87, 0.241, 17.287], [3.828, 4.176, 24.773], [5.205, 7.673, 23.297], [7.788, 5.922, 24.395], [1.995, 2.686, 14.462], [1.39, 7.677, 24.815], [9.044, 2.426, 22.814], [5.199, 0.675, 23.296], [1.631, 4.51, 13.828], [8.354, 3.715, 15.932], [1.823, 7.697, 15.587], [10.449, 0.678, 23.298], [7.696, 7.742, 20.73], [8.856, 2.012, 17.106], [0.756, 7.626, 19.191], [6.641, 7.673, 24.822], [8.71, 6.101, 20.705], [3.794, 2.317, 20.736], [7.788, 9.426, 24.392], [0.95, 4.214, 18.831], [9.92, 0.744, 21.115], [8.04, 2.698, 18.867], [2.538, 5.925, 24.392], [6.315, 9.424, 23.007], [2.536, 2.426, 24.401], [9.075, 4.177, 24.769], [7.132, 5.783, 19.11], [1.384, 0.675, 24.825], [5.386, 2.228, 19.104], [2.808, 3.608, 19.324], [2.564, 7.993, 20.145], [5.785, 10.448, 17.317], [9.075, 0.674, 24.771], [10.249, 7.59, 21.116], [0.069, 2.374, 18.787], [6.471, 3.941, 19.613], [6.632, 0.675, 24.821], [4.908, 0.694, 21.106], [3.826, 0.678, 24.769], [1.387, 4.179, 24.827], [10.453, 7.678, 23.294], [5.551, 0.036, 19.287], [5.605, 6.509, 17.921], [10.452, 4.174, 23.301], [0.073, 0.124, 14.263], [9.042, 5.928, 22.81], [9.08, 7.679, 24.763], [3.795, 5.923, 22.81], [2.537, 9.43, 24.391], [3.793, 2.43, 22.815], [5.2, 4.171, 23.301], [5.116, 3.9, 21.092], [6.316, 5.921, 23.01], [9.254, 2.568, 20.615], [7.948, 4.16, 20.992], [10.337, 4.663, 17.063], [8.888, 8.552, 15.383], [1.499, 2.162, 15.838], [5.929, 0.696, 15.964], [7.167, 7.576, 17.013], [8.7, 0.631, 12.419], [10.302, 5.848, 19.352], [7.402, 10.469, 19.86], [2.584, 6.595, 16.34], [0.001, 2.32, 15.868], [4.072, 7.668, 20.04], [1.577, 9.108, 17.846], [9.454, 4.741, 15.845], [8.579, 7.541, 16.472], [10.318, 9.385, 19.487], [4.789, 8.576, 18.95], [2.124, 3.099, 16.92], [9.725, 7.695, 17.484], [1.351, 0.433, 19.167], [8.707, 6.126, 15.757], [5.63, 10.434, 14.755], [2.568, 5.398, 15.316], [3.375, 1.018, 18.64], [4.92, 7.805, 21.246], [7.404, 1.24, 16.067], [5.298, 4.499, 17.775], [1.966, 0.748, 16.137], [0.43, 9.468, 15.998], [4.06, 6.898, 16.578]]}, "structure_after_r2SCAN": {"cell_angstrom": [10.5, 10.5, 30.0], "elements": "O O O O Si O Si O O O O O Si O O Si Si Si O Si Si O O O Si O Si O O Si O O O Si O O O O O Si Si O O Si O O O O O Si Si O O O O O O Si Si O Si O O O Si Si O O Si O O Si O Hf Hf O O O O O O O O O O O O Hf O O Hf Hf O O O Hf Hf O O Hf O Hf Hf O Hf Hf Hf Hf O O Hf O Hf O O O O O O O O O O Hf O O O O Hf Hf Hf Hf O O O O Hf O Hf O O Hf O O O P P O O O O P O P O P P O O O O Pa O O O O O O O O Pa O", "tags": "0100111100100001010001101111000100100000111011001000101111110001101011012121122222111221122212221112111211211122221211112111212221121222222121111111111111111111111111111111", "positions_angstrom": [[7.958, 3.794, 7.533], [6.074, 8.482, 9.942], [5.118, 6.359, 5.233], [9.864, 5.05, 5.982], [2.875, 9.764, 9.398], [0.801, 2.845, 9.676], [3.455, 4.653, 10.788], [6.783, 2.275, 11.747], [9.252, 0.925, 7.684], [0.346, 1.408, 5.551], [4.868, 4.177, 11.443], [6.62, 9.999, 7.547], [1.799, 3.466, 8.495], [5.679, 4.941, 7.322], [5.818, 0.955, 5.374], [0.252, 7.672, 11.857], [1.825, 1.175, 6.229], [6.011, 8.562, 11.584], [1.164, 7.209, 6.44], [4.845, 2.131, 5.925], [5.746, 4.946, 5.689], [6.5, 3.669, 9.582], [10.517, 5.176, 14.526], [1.703, 10.051, 6.234], [0.927, 1.339, 10.289], [4.582, 7.998, 12.189], [8.084, 6.374, 11.64], [9.583, 6.611, 12.321], [5.318, 7.782, 7.563], [0.31, 5.913, 7.014], [3.46, 8.271, 5.888], [2.333, 4.462, 11.933], [8.858, 8.914, 8.713], [5.643, 9.071, 8.496], [2.74, 8.896, 10.741], [2.117, 8.838, 8.313], [7.311, 4.863, 5.224], [4.976, 3.59, 5.173], [1.847, 2.175, 7.517], [2.095, 8.552, 6.715], [9.403, 7.493, 9.265], [10.525, 9.159, 12.378], [7.779, 0.57, 9.955], [9.296, 1.217, 6.055], [8.273, 6.668, 10.062], [3.125, 3.919, 9.356], [4.357, 10.012, 8.814], [9.771, 6.56, 8.039], [7.434, 4.888, 11.791], [6.4, 3.652, 8.006], [5.002, 7.804, 5.963], [8.697, 2.614, 5.479], [0.2, 7.657, 10.239], [8.28, 0.032, 5.505], [10.352, 0.236, 9.805], [6.329, 10.107, 11.924], [3.498, 6.279, 10.533], [8.977, 0.027, 9.0], [7.393, 0.779, 11.551], [1.79, 7.147, 12.378], [6.719, 10.214, 5.91], [3.318, 1.574, 5.651], [5.481, 2.404, 7.435], [0.76, 1.267, 11.894], [10.284, 0.243, 12.727], [8.514, 4.124, 6.037], [2.342, 0.73, 9.776], [6.064, 8.851, 5.285], [6.414, 3.746, 11.182], [7.111, 7.539, 12.2], [1.253, 4.799, 7.746], [3.193, 7.556, 11.475], [6.637, 2.901, 22.986], [4.372, 3.295, 17.624], [8.102, 2.899, 24.379], [2.362, 1.642, 20.896], [0.45, 4.415, 20.891], [1.384, 6.401, 22.989], [1.384, 9.906, 22.986], [1.387, 2.904, 22.996], [9.36, 9.914, 22.788], [4.148, 8.155, 24.745], [4.582, 6.692, 19.414], [2.211, 6.65, 17.643], [5.322, 2.475, 16.111], [6.954, 4.647, 24.808], [4.111, 9.916, 22.79], [9.096, 9.848, 20.768], [10.297, 0.755, 17.356], [4.146, 4.653, 24.756], [5.524, 8.15, 23.28], [8.106, 6.398, 24.378], [2.258, 3.219, 14.411], [1.709, 8.154, 24.798], [9.362, 2.902, 22.797], [5.518, 1.152, 23.278], [1.831, 5.021, 13.759], [8.622, 4.172, 15.958], [2.109, 8.155, 15.595], [10.768, 1.154, 23.281], [8.022, 8.205, 20.717], [9.202, 2.497, 17.162], [1.081, 8.1, 19.192], [6.959, 8.149, 24.804], [9.022, 6.563, 20.702], [4.105, 2.775, 20.728], [8.107, 9.903, 24.375], [1.269, 4.712, 18.826], [10.22, 1.24, 21.046], [8.32, 3.142, 18.897], [2.856, 6.401, 24.375], [6.634, 9.901, 22.99], [2.855, 2.903, 24.383], [9.394, 4.653, 24.752], [7.444, 6.237, 19.074], [1.702, 1.151, 24.807], [5.667, 2.666, 19.055], [3.094, 4.053, 19.32], [2.898, 8.399, 20.11], [5.92, 10.878, 17.248], [9.393, 1.151, 24.753], [10.559, 8.058, 21.098], [0.337, 2.906, 18.788], [6.761, 4.396, 19.58], [6.951, 1.152, 24.804], [5.243, 1.158, 21.064], [4.144, 1.154, 24.752], [1.706, 4.655, 24.81], [10.771, 8.154, 23.276], [5.845, 0.465, 19.25], [5.914, 6.961, 17.905], [10.77, 4.651, 23.284], [0.23, 0.386, 14.254], [9.361, 6.404, 22.792], [9.398, 8.155, 24.745], [4.114, 6.399, 22.792], [2.855, 9.906, 24.373], [4.111, 2.906, 22.798], [5.518, 4.648, 23.283], [5.425, 4.339, 21.064], [6.635, 6.397, 22.993], [9.537, 3.088, 20.642], [8.218, 4.645, 20.987], [10.628, 5.099, 17.059], [9.218, 9.024, 15.412], [1.784, 2.632, 15.762], [6.238, 1.184, 15.961], [7.48, 8.07, 17.032], [8.746, 0.619, 12.417], [10.631, 6.327, 19.335], [7.703, 10.854, 19.745], [2.895, 7.03, 16.297], [0.281, 2.754, 15.802], [4.407, 8.09, 20.027], [1.888, 9.621, 17.84], [9.721, 5.198, 15.865], [8.892, 8.023, 16.498], [10.677, 9.853, 19.525], [5.108, 8.974, 18.903], [2.405, 3.518, 16.887], [10.043, 8.178, 17.507], [1.589, 0.999, 19.205], [8.999, 6.592, 15.796], [6.094, 11.005, 14.675], [2.837, 5.862, 15.24], [3.597, 1.493, 18.636], [5.254, 8.301, 21.216], [7.711, 1.674, 16.259], [5.57, 4.954, 17.757], [2.263, 1.206, 15.972], [0.784, 9.933, 16.052], [4.37, 7.328, 16.521]]}, "run_times": ["melt and quench of 2 cells with the learned potential PET-MAD, 64 runs (172 atoms): 2,131 to 17,304 s each on 4 vCPUs (AMD EPYC, Intel Xeon).", "r²SCAN relaxation, 128 runs (172 atoms): 285 to 2,963 s each on 16 vCPUs (AMD EPYC, Intel Xeon).", "HSE06 single point, 4 runs (172 atoms): 396 to 627 s each on 16 vCPUs (AMD EPYC)."]}